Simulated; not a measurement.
{"formula": "Ta4Ni2N", "space_group": "Fd-3m", "property": "phonon spectrum", "method": {"name": "harmonic phonons by finite displacements in r²SCAN", "program": "The DFT code for the forces and phonopy 4.13 for the interpolation, with our own scripts for the force constants and sums", "known_error": "In our tests on crystals that r²SCAN makes metals without moments, the entropy at 298 K was typically 2% from the measured one and at worst 13% too low (13 crystals), the highest optical frequency at Γ, without any longitudinal shift, typically 4% and at worst 14% (14), and the zone's boundary wasn't tested."}, "notes": ["The force constants are from frozen waves at 3 distinct wavevectors, on a superlattice that is at least 16 Å across.", "The electrons are smeared by 0.15 eV, which weakens any anomaly that comes from the Fermi surface.", "The sums over the modes are given whether or not the crystal survives to each temperature, and leave out anharmonicity, thermal expansion and the electrons' part.", "The k-points can move a metal's low modes far: in our tests a denser mesh raised one by half in one metal, and made a large imaginary one real in another.", "An instability that the Fermi surface causes between the calculated wavevectors could be missed, as could a weak one to a uniform strain.", "The Debye temperature is that of a Debye spectrum with the same mean frequency, and can lie far from the usual one, which rests on the sound waves.", "The dispersion's lines are in the reciprocal axes of the conventional cell, and run from Γ up to the wave that doubles the primitive cell. A point with * is interpolated, which is least sure for the lowest branches, and can make a real mode imaginary.", "The values leave out spin–orbit coupling."], "values": {"has_imaginary_modes": false, "highest_frequency_cm-1": 611, "optical_frequencies_at_gamma_cm-1": [80, 80, 100, 100, 104, 104, 104, 104, 104, 104, 108, 108, 108, 110, 110, 124, 124, 124, 129, 129, 129, 133, 133, 133, 140, 140, 140, 142, 142, 142, 144, 144, 144, 157, 158, 163, 163, 163, 165, 172, 172, 172, 195, 195, 195, 207, 207, 207, 208, 208, 208, 212, 212, 212, 224, 224, 224, 224, 224, 224, 227, 227, 232, 232, 239, 245, 261, 261, 261, 563, 563, 563, 575, 575, 575, 598, 598, 598, 609, 611, 611], "frequencies_at_zone_boundary_cm-1": {"L": [65, 65, 68, 68, 88, 88, 93, 93, 100, 100, 105, 105, 107, 107, 108, 115, 115, 117, 117, 125, 126, 126, 134, 134, 134, 134, 137, 139, 140, 140, 143, 145, 145, 145, 145, 147, 148, 152, 157, 159, 159, 170, 170, 171, 174, 189, 195, 200, 200, 200, 202, 202, 206, 206, 208, 213, 213, 216, 216, 223, 226, 226, 232, 232, 232, 233, 233, 240, 253, 254, 261, 261, 564, 572, 572, 584, 584, 585, 586, 586, 591, 602, 606, 606], "X": [72, 72, 78, 78, 87, 87, 98, 98, 98, 98, 105, 105, 107, 107, 108, 108, 116, 116, 122, 122, 130, 130, 132, 132, 133, 133, 135, 135, 136, 136, 147, 147, 150, 150, 151, 151, 153, 153, 156, 156, 160, 160, 172, 172, 178, 178, 188, 188, 191, 191, 203, 203, 205, 205, 209, 209, 217, 217, 219, 219, 232, 232, 232, 232, 233, 233, 235, 235, 255, 255, 259, 259, 568, 568, 584, 584, 584, 584, 587, 587, 590, 590, 604, 604]}, "dispersion_cm-1": {"(ζ, 0, 0)": {"ζ = 0": [0, 0, 0, 80, 80, 100, 100, 104, 104, 104, 104, 104, 104, 108, 108, 108, 110, 110, 124, 124, 124, 129, 129, 129, 133, 133, 133, 140, 140, 140, 142, 142, 142, 144, 144, 144, 157, 158, 163, 163, 163, 165, 172, 172, 172, 195, 195, 195, 207, 207, 207, 208, 208, 208, 212, 212, 212, 224, 224, 224, 224, 224, 224, 227, 227, 232, 232, 239, 245, 261, 261, 261, 563, 563, 563, 575, 575, 575, 598, 598, 598, 609, 611, 611], "ζ = 1/2*": [41, 41, 72, 81, 83, 95, 95, 97, 100, 100, 103, 104, 105, 109, 109, 109, 110, 111, 119, 119, 129, 131, 132, 132, 134, 134, 136, 138, 138, 138, 144, 144, 146, 147, 147, 149, 154, 154, 161, 161, 164, 166, 169, 171, 171, 191, 197, 198, 198, 199, 202, 202, 207, 207, 210, 212, 212, 216, 221, 221, 227, 229, 230, 230, 230, 233, 233, 240, 249, 259, 260, 260, 566, 566, 571, 576, 576, 579, 594, 594, 600, 604, 604, 609], "ζ = 1": [72, 72, 78, 78, 87, 87, 98, 98, 98, 98, 105, 105, 107, 107, 108, 108, 116, 116, 122, 122, 130, 130, 132, 132, 133, 133, 135, 135, 136, 136, 147, 147, 150, 150, 151, 151, 153, 153, 156, 156, 160, 160, 172, 172, 178, 178, 188, 188, 191, 191, 203, 203, 205, 205, 209, 209, 217, 217, 219, 219, 232, 232, 232, 232, 233, 233, 235, 235, 255, 255, 259, 259, 568, 568, 584, 584, 584, 584, 587, 587, 590, 590, 604, 604]}, "(ζ, ζ, 0)": {"ζ = 0": [0, 0, 0, 80, 80, 100, 100, 104, 104, 104, 104, 104, 104, 108, 108, 108, 110, 110, 124, 124, 124, 129, 129, 129, 133, 133, 133, 140, 140, 140, 142, 142, 142, 144, 144, 144, 157, 158, 163, 163, 163, 165, 172, 172, 172, 195, 195, 195, 207, 207, 207, 208, 208, 208, 212, 212, 212, 224, 224, 224, 224, 224, 224, 227, 227, 232, 232, 239, 245, 261, 261, 261, 563, 563, 563, 575, 575, 575, 598, 598, 598, 609, 611, 611], "ζ = 1/2*": [56, 57, 81, 83, 86, 87, 93, 96, 96, 97, 102, 105, 107, 108, 108, 110, 114, 116, 118, 120, 128, 130, 133, 133, 134, 137, 137, 140, 141, 141, 142, 143, 145, 147, 148, 148, 150, 152, 157, 159, 160, 168, 168, 171, 172, 190, 193, 196, 197, 202, 202, 204, 204, 205, 211, 211, 213, 216, 218, 221, 229, 229, 231, 231, 232, 233, 233, 240, 252, 257, 259, 261, 566, 570, 575, 576, 577, 585, 587, 595, 597, 601, 603, 605], "ζ = 1": [72, 72, 78, 78, 87, 87, 98, 98, 98, 98, 105, 105, 107, 107, 108, 108, 116, 116, 122, 122, 130, 130, 132, 132, 133, 133, 135, 135, 136, 136, 147, 147, 150, 150, 151, 151, 153, 153, 156, 156, 160, 160, 172, 172, 178, 178, 188, 188, 191, 191, 203, 203, 205, 205, 209, 209, 217, 217, 219, 219, 232, 232, 232, 232, 233, 233, 235, 235, 255, 255, 259, 259, 568, 568, 584, 584, 584, 584, 587, 587, 590, 590, 604, 604]}, "(ζ, ζ, ζ)": {"ζ = 0": [0, 0, 0, 80, 80, 100, 100, 104, 104, 104, 104, 104, 104, 108, 108, 108, 110, 110, 124, 124, 124, 129, 129, 129, 133, 133, 133, 140, 140, 140, 142, 142, 142, 144, 144, 144, 157, 158, 163, 163, 163, 165, 172, 172, 172, 195, 195, 195, 207, 207, 207, 208, 208, 208, 212, 212, 212, 224, 224, 224, 224, 224, 224, 227, 227, 232, 232, 239, 245, 261, 261, 261, 563, 563, 563, 575, 575, 575, 598, 598, 598, 609, 611, 611], "ζ = 1/4*": [35, 35, 64, 80, 80, 93, 93, 98, 98, 103, 103, 104, 106, 107, 107, 112, 113, 113, 114, 124, 124, 132, 132, 134, 134, 135, 138, 138, 140, 140, 144, 144, 144, 145, 145, 145, 154, 155, 158, 161, 161, 169, 170, 170, 171, 196, 198, 198, 199, 203, 204, 204, 207, 207, 210, 212, 212, 219, 219, 224, 226, 226, 228, 230, 230, 233, 233, 240, 248, 259, 261, 261, 564, 568, 568, 576, 576, 579, 595, 596, 596, 606, 608, 608], "ζ = 1/2": [65, 65, 68, 68, 88, 88, 93, 93, 100, 100, 105, 105, 107, 107, 108, 115, 115, 117, 117, 125, 126, 126, 134, 134, 134, 134, 137, 139, 140, 140, 143, 145, 145, 145, 145, 147, 148, 152, 157, 159, 159, 170, 170, 171, 174, 189, 195, 200, 200, 200, 202, 202, 206, 206, 208, 213, 213, 216, 216, 223, 226, 226, 232, 232, 232, 233, 233, 240, 253, 254, 261, 261, 564, 572, 572, 584, 584, 585, 586, 586, 591, 602, 606, 606]}}, "density_of_states": {"bin_width_cm-1": 40, "percent_of_modes": [0, 3, 19, 25, 11, 22, 5, 0, 0, 0, 0, 0, 0, 0, 11, 3]}, "mean_frequency_cm-1": 222, "mean_frequency_by_element_cm-1": {"Ta": 143, "Ni": 202, "N": 574}, "debye_temperature_of_the_mean_frequency_K": 425, "widest_gap_cm-1": 302, "branch_groups": [{"branches": 72, "range_cm-1": [0, 261], "kinetic_energy_percent": {"Ta": 66, "Ni": 33}}, {"branches": 12, "range_cm-1": [563, 611], "kinetic_energy_percent": {"N": 97}}], "zero_point_energy_meV_per_atom": 41.2, "vibrational_free_energy_meV_per_atom": {"50 K": 41, "100 K": 38, "200 K": 22, "298 K": -4, "600 K": -125, "1000 K": -343}, "vibrational_entropy_J_per_K_mol_atoms": {"50 K": 2.3, "100 K": 9.2, "200 K": 21.1, "298 K": 29.5, "600 K": 45.8, "1000 K": 58.3}, "isochoric_heat_capacity_J_per_K_mol_atoms": {"50 K": 5.8, "100 K": 14.0, "200 K": 19.9, "298 K": 22.1, "600 K": 24.1, "1000 K": 24.6}, "isochoric_specific_heat_at_298_K_J_per_g_K": 0.181, "mean_on_site_force_constant_N_per_m": {"Ta": 253, "Ni": 149, "N": 277}, "rms_displacement_along_one_axis_at_298_K_Å": {"Ta": 0.055, "Ni": 0.067, "N": 0.059}, "rms_displacement_along_one_axis_at_0_K_Å": {"Ta": 0.027, "Ni": 0.039, "N": 0.048}}, "structure": {"origin_choice": 2, "cell": {"a": 11.537}, "sites": [["Ta", "16c", 0, 0, 0], ["Ta", "48f", 0.441, 0.125, 0.125], ["Ni", "32e", 0.205, 0.205, 0.205], ["N", "16d", 0.5, 0.5, 0.5]], "relaxed_in": "r²SCAN", "starting_structure": "a calculated one from the Materials Project"}, "ground_state": {"method": "r²SCAN", "program": "dft", "energy_above_hull_meV_per_atom": 0, "magnetic_order": "none"}, "notes_on_the_results": {"notes": ["The zone's boundary is listed only where a wave doubles the cell. The softest mode there has 92% of its kinetic energy on Ta, and moves the atoms mostly across the wavevector. Ta moves furthest."]}, "run_times": {"this_property": ["r²SCAN single point (28 atoms, 6×6×6 k-mesh): 78 s on 4 vCPUs (Intel Xeon).", "r²SCAN single point, 25 runs: from 54 s (28 atoms, 6×6×6 k-mesh) to 4.1 min (56 atoms, 108 k-points) on 16 vCPUs, summing to 64 min.", "phonopy, phonon spectrum and thermal properties from given force constants (28 atoms): 2 s on 4 vCPUs (AMD EPYC).", "phonopy, phonon density of states from given force constants (28 atoms): 2 s on 4 vCPUs (AMD EPYC).", "phonopy, phonon dispersion from given force constants (28 atoms): 2 s on 4 vCPUs (AMD EPYC).", "Together these used 17 vCPU-hours."]}}